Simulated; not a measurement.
{"formula": "La2MgPtO6", "space_group": "P2_1/c", "property": "point defect", "of": {"defect": "Mg on Pt's site"}, "method": {"name": "HSE06 supercell at one k-point, with the atoms held where r²SCAN left them after a search in PBEsol, and corrected for its size", "program": "VASP 6.6.1, with our DFT code for the band gap and the permittivities, and pydefect 0.10.1 for the correction", "known_error": "This sort of defect wasn't checked systematically, but donors' levels deeper than 0.1 eV were 0.3 eV from measured ones on average, and anion vacancies' 0.5 eV; it binds localised holes less deeply than our study in r²SCAN, by up to 2 eV in the widest gaps."}, "notes": ["Charges from 0 to −2 were calculated, in a supercell of 80 atoms whose images lie 11.2 Å apart. There, at one mean-value k-point, away from Γ, VASP relaxed ten defect structures with PBEsol, and then, with r²SCAN, the best at each charge that the defect held. A relaxation stops, often at its first step in the second functional, once it is predicted to gain under 4 meV more in the first or 8 meV in the second, and that gain is counted. One that runs out of steps may have up to 50 meV left. The size correction (after Kumagai and Oba) uses a static permittivity of 18.6 to 19.2 by axis.", "Only the nearest neighbours are listed, so longer bonds may be left out.", "In such a compound of Pt, HSE06's gap may be too wide as well as too narrow, and the levels' depths err with it.", "The remaining notes are on the crystal's structure and ground state.", "In our tests on compounds of Rh, Ir, Pd, Pt or Au with oxygen or a halogen, the gap in r²SCAN was typically 30 to 50% narrower than HSE06's, which may itself be too wide."], "caution": "Some of these results are doubtful; see the notes after them.", "values": {"host_band_gap_eV": 3.9, "stable_charges": null, "transition_levels": [{"charges": "0/-1", "above_valence_band_eV": null, "below_conduction_band_eV": null}, {"charges": "-1/-2", "above_valence_band_eV": null, "below_conduction_band_eV": null}]}, "structure": {"cell": {"a": 5.589, "b": 5.642, "c": 9.692, "beta": 125.23}, "sites": [["La", "4e", 0.2589, 0.0414, 0.7498], ["Mg", "2a", 0, 0, 0], ["Pt", "2d", 0.5, 0, 0.5], ["O", "4e", 0.1695, 0.0187, 0.2519], ["O", "4e", 0.2567, 0.7087, 0.0443], ["O", "4e", 0.3372, 0.2129, 0.0446]], "relaxed_in": "r²SCAN", "starting_structure": "a calculated one from the Open Quantum Materials Database"}, "ground_state": {"method": "r²SCAN", "program": "our DFT code", "energy_above_hull_meV_per_atom": 0, "magnetic_order": "none"}, "notes_on_the_results": {"notes": ["VASP then ran HSE06 on two of the defect's structures and on the perfect cell, with the atoms held. Those are the states that were stable in r²SCAN or might become so, and the hybrid hasn't tested any other charge. The valence-band top is the perfect cell's highest level, moved by r²SCAN's step from its k-point to the true top, and the gap of 3.9 eV is HSE06's by our DFT code. These values leave out spin–orbit coupling, which narrows the ground state's gap by 0.09 eV.", "As the Fermi level rises through the gap, the defect's charge seems to go from 0 to −1, then −2. (0/−1) isn't settled: at a charge of 0, a further hole may well be held like the one before it, but this method can't show by how much. (−1/−2) isn't settled: at a charge of −1, the study in r²SCAN, with self-interaction taken out, traps its hole, and the hybrid binds it less than that study does, and by under 0.6 eV if at all, on a structure from that study. It isn't known whether the defect can turn positive.", "Counting from the valence-band top, the study from r²SCAN's energies, in the same gap, has (0/−1) not settled; (−1/−2) at 0.61 eV. That study's energy at a charge of −1 isn't plain r²SCAN's, whose self-interaction tends to spread a carrier. The trapped hole's energy is taken from its orbital, as calculated in the same structure without that carrier.", "At a charge of −2, it has 6 O at 2.07 Å, where Pt had 6 O at 2.02 Å.", "With self-interaction taken out, the study in r²SCAN traps a hole 0.61 eV from the valence-band top, at a charge of −1. Methods can differ by half an eV or more on such a carrier, even on one structure.", "These further numbers aren't settled. A state at a charge of −1 isn't counted, since a carrier is bound less than in r²SCAN with its self-interaction taken out. If it is counted, then by HSE06's own states, at −1 and −2, (−1/−2) lies 0.28 eV above the valence-band top. The energy of so spread a hole depends on the cell. At its one k-point, the perfect crystal's highest filled level lies 0.16 eV below the valence-band top, and the hole gains up to 0.13 eV by exchange with itself."]}, "run_times": {"this_property": ["Our DFT code, r²SCAN single point (20 atoms, 36 k-points): 13 s on 4 vCPUs (AMD EPYC).", "Our DFT code, HSE06 single point with band energies (20 atoms, 32 k-points, bands at 1 k-point): 1.9 min on 16 vCPUs (AMD EPYC).", "Our DFT code, r²SCAN single point with band energies (20 atoms, 72 k-points, bands at 4 k-points): 22 s on 4 vCPUs (AMD EPYC).", "Our DFT code, r²SCAN DFPT Γ-point phonons, permittivity and Born charges with their ground state (20 atoms, 75 k-points, further k-points of its own for the field's response): 63 s on 16 vCPUs (AMD EPYC).", "pydefect, finite-size charge corrections, 14 runs: 2 to 3 s each on 4 vCPUs (Intel Xeon), summing to 29 s.", "Its runs, timed or not, include those on the perfect crystal, and the semilocal search for the defect's structures."]}}